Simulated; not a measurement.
{"formula": "CsBi4Te6", "space_group": "C2/m", "property": "relaxed structure and ground state", "method": {"name": "revPBE", "program": "dft", "in_general": "The crystal is relaxed with density functional theory in a plane-wave PAW code, using revPBE, a GGA functional, with spin. DFT starts from a learned potential's guess (PET-MAD or PET-OMat) where that lies near the starting structure, and from the starting structure too where the guess goes far. A few collinear magnetic orders are tried wherever a moment survives, and the relaxation keeps the starting symmetry unless such an order lowers it. All this is at 0 K, for perfectly ordered crystals, without zero-point energy, spin–orbit coupling, a Hubbard U or long-range dispersion forces.", "caveats": ["Spin–orbit coupling, which is left out, may narrow or close this gap. In our tests on 266 insulators with bismuth, pooled over methods from PBE and r²SCAN to hybrids and G₀W₀, it took 0.45 eV off the gap in the median, and up to 1.7."]}, "structure": {"cell": {"a": 53.475, "b": 4.498, "c": 15.166, "beta": 98.19}, "sites": [["Cs", "4i", 0.0634, 0, 0.0542], ["Cs", "4i", 0.3119, 0, 0.9847], ["Bi", "4i", 0.0172, 0, 0.319], ["Bi", "4i", 0.0423, 0, 0.6529], ["Bi", "4i", 0.1397, 0, 0.2774], ["Bi", "4i", 0.1644, 0, 0.6035], ["Bi", "4i", 0.2658, 0, 0.2468], ["Bi", "4i", 0.2857, 0, 0.5793], ["Bi", "4i", 0.387, 0, 0.2061], ["Bi", "4i", 0.4075, 0, 0.5328], ["Te", "4i", 0.0859, 0, 0.3229], ["Te", "4i", 0.1076, 0, 0.6212], ["Te", "4i", 0.1236, 0, 0.9285], ["Te", "4i", 0.2058, 0, 0.2771], ["Te", "4i", 0.2253, 0, 0.5797], ["Te", "4i", 0.2397, 0, 0.8888], ["Te", "4i", 0.3248, 0, 0.2553], ["Te", "4i", 0.3436, 0, 0.555], ["Te", "4i", 0.3718, 0, 0.8571], ["Te", "4i", 0.4437, 0, 0.2049], ["Te", "4i", 0.463, 0, 0.5078], ["Te", "4i", 0.4866, 0, 0.8161]], "relaxed_in": "revPBE", "starting_structure": "a measured one from the Crystallography Open Database", "before_relaxation": {"space_group": "C2/m", "cell": {"a": 51.68, "b": 4.385, "c": 14.458, "beta": 101.48}, "sites": [["Cs", "4i", 0.0544, 0, 0.0091], ["Cs", "4i", 0.313, 0, 0.984], ["Bi", "4i", 0.015, 0, 0.2875], ["Bi", "4i", 0.0395, 0, 0.636], ["Bi", "4i", 0.1362, 0, 0.2502], ["Bi", "4i", 0.1627, 0, 0.5917], ["Bi", "4i", 0.2647, 0, 0.2411], ["Bi", "4i", 0.2876, 0, 0.5888], ["Bi", "4i", 0.3856, 0, 0.2222], ["Bi", "4i", 0.4115, 0, 0.5632], ["Te", "4i", 0.0799, 0, 0.2845], ["Te", "4i", 0.1043, 0, 0.6001], ["Te", "4i", 0.1235, 0, 0.921], ["Te", "4i", 0.202, 0, 0.2563], ["Te", "4i", 0.2249, 0, 0.5766], ["Te", "4i", 0.2396, 0, 0.9015], ["Te", "4i", 0.3245, 0, 0.2572], ["Te", "4i", 0.3467, 0, 0.5726], ["Te", "4i", 0.3772, 0, 0.891], ["Te", "4i", 0.4426, 0, 0.2194], ["Te", "4i", 0.4678, 0, 0.5388], ["Te", "4i", 0.4924, 0, 0.8594]]}}, "values": {"volume_Å3_per_atom": 41.03, "density_g_per_cm3": 6.38, "formation_energy_eV_per_atom": -0.382, "band_gap_eV": 0.61, "least_direct_gap_eV": 0.61, "magnetic_order": "none"}, "measured": ["The calculation began from the structure of COD 7039715 (Lin et al., Dalton Transactions, 2016, doi:10.1039/c6dt02109c)."], "notes_on_the_results": {"notes": ["Relaxed CsBi₄Te₆: space group C2/m, 44 atoms in the primitive cell, 41.03 Å³ per atom, 6.38 g/cm³", "Neighbours: Cs1 has 8 Te at 3.97 to 4.50 Å and 2 Cs at 4.50 Å. Cs2 has 9 Te at 3.93 to 4.54 Å and 2 Cs at 4.50 Å. Bi1 has 5 Te (2 at 3.03, 2 at 3.51 and 1 at 3.66 Å) and 1 Bi at 3.27 Å. Bi2 has 5 Te (2 at 3.13, 2 at 3.30 and 1 at 3.59 Å) and 1 Bi at 3.27 Å. Bi3 and Bi5 have 6 Te at 3.03 to 3.53 Å. Bi4, Bi6 and Bi8 have 6 Te at 3.05 to 3.48 Å [BiTe₆ octahedron, uneven bonds, angles 86 to 94°]. Bi7 has 6 Te (3 at 3.03 to 3.04 and 3 at 3.43 to 3.51 Å). Te1 has 4 Bi (1 at 3.05, 2 at 3.12 and 1 at 3.66 Å) and 1 Cs at 4.08 Å. Te2, Te5 and Te8 have 6 Bi at 3.09 to 3.59 Å. Te3, Te6 and Te9 have 2 Bi at 3.03 to 3.04 Å (95 to 96° apart) and 3 Cs at 3.93 to 4.23 Å. Te4 has 4 Bi (2 at 3.12, 1 at 3.31 and 1 at 3.53 Å) and 2 Cs at 4.54 Å. Te7 has 4 Bi (2 at 3.10, 1 at 3.14 and 1 at 3.51 Å) and 1 Cs at 4.06 Å. Te10 has 3 Bi (1 at 3.03 and 2 at 3.13 Å) and 2 Cs at 4.50 Å. Te11 has 5 Bi (1 at 3.05, 2 at 3.30 and 2 at 3.51 Å). Te12 has 2 Bi at 3.03 Å (96° apart) and 2 Cs at 4.19 Å.", "DFT ends in this structure both from the starting structure and from a learned potential's guess.", "Formation energy: −0.382 eV per atom, from bcc Cs (space group Im-3m), rhombohedral Bi (space group R-3m) and trigonal Te (space group P3_121).", "Magnetism: no moments survive from a start with parallel spins.", "Band gap (revPBE): 0.61 eV, direct, at a point near k = (0.41, 0, 0). Spin–orbit coupling, which is left out, may narrow or close this gap. In our tests on 266 insulators with bismuth, pooled over methods from PBE and r²SCAN to hybrids and G₀W₀, it took 0.45 eV off the gap in the median, and up to 1.7. Here k is in the reciprocal axes of the conventional cell."]}, "run_times": {"this_calculation": ["The learned potential PET-MAD, first guess at the structure, which DFT may not use (44 atoms): 12 s on 4 vCPUs (AMD EPYC).", "revPBE single point, 2 runs (44 atoms, spin-polarised): 27 s (20 k-points) and 79 s (10 k-points) on 16 vCPUs.", "revPBE relaxation, 4 runs (44 atoms): from 27 s (10 k-points, 6 steps) to 3.5 min (40 k-points, 12 steps) on 16 vCPUs (AMD EPYC), summing to 5.7 min.", "revPBE single point with band energies, 3 runs (44 atoms, 40 k-points): from 33 s (bands at 11 k-points) to 87 s (bands at 51 k-points) on 16 vCPUs (AMD EPYC), summing to 3.2 min.", "Together these used 2.9 vCPU-hours."]}}